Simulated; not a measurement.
{"formula": "ScAuZn2", "space_group": "F-43m", "property": "optical response and colour of a metal", "method": {"name": "r²SCAN", "program": "dft", "known_error": "In our tests on 21 metals, its reflectance near 633 nm missed the measured one by 4 percentage points in the median, but by 19 to 28 in copper, TiN and AuAl₂, and in an earlier test by 38 in VN."}, "notes": ["The spectrum is that of independent particles, without local fields or spin–orbit coupling. The free electrons' damping isn't calculated, but taken as 0.1 eV. The transitions between bands are smeared by 0.1 eV, and their lifetimes, which would smooth peaks and dips, are left out.", "A reflectance is a flat surface's at normal incidence, and the colour is that of its mirror reflection in daylight. They and ε are means over polarisations. The film is free-standing and has that mean ε, and the sunlight is AM1.5G. The sphere is far smaller than the wavelength, and a value for a range is a mean over photon energy. The dip is the lowest clear local minimum from 390 to 750 nm, and its place is only rough.", "r²SCAN puts the filled d bands of Au too high, so any transitions from them begin too low, in a true metal by some tenths of an eV.", "The lowest plasmon is taken as the first energy at which ε₁ rises through zero with an ε₂ under 2, or under 5 if that zero is sharp. The strongest peak of energy loss can lie far higher. Over 8 eV ε₁ often grazes zero, so the plasmon can be many eV wide, and another zero could have counted. Its energy hasn't been tested against measurement."], "values": {"unscreened_plasma_energy_of_free_electrons_eV": 5.35, "lowest_plasmon_eV": 13.01, "interband_onset_eV": null, "reflectance_percent": {"450 nm": 45, "550 nm": 47, "633 nm": 62, "650 nm": 66}, "permittivity_at_633_nm": {"ε1": -8.0, "ε2": 12}, "dip_in_reflectance": {"wavelength_nm": 500, "reflectance_percent": 41}, "interband_ε2": {"0.5 eV": 7.8, "0.75 eV": 19, "1 eV": 38, "1.25 eV": 36, "1.5 eV": 29, "2 eV": 11, "3 eV": 14, "5 eV": 9.5}, "plasmonic_quality_−ε1/ε2_at_633_nm": 0.66, "colour_CIELAB": {"L*": 75, "a*": 9, "b*": 5, "C*": 10}, "sunlight_absorbed_by_an_opaque_piece_percent": 41, "daylight_through_a_10_nm_film_percent": 36, "absorption_of_a_small_sphere_in_water_um2_per_um3": {"400 to 700 nm": 18, "700 to 1350 nm": 4.3}, "mean_interband_ε2_from_800_to_2500_nm": 28}, "structure": {"cell": {"a": 6.42}, "sites": [["Sc", "4a", 0, 0, 0], ["Au", "4c", 0.25, 0.25, 0.25], ["Zn", "4b", 0.5, 0.5, 0.5], ["Zn", "4d", 0.75, 0.75, 0.75]], "relaxed_in": "r²SCAN", "starting_structure": "a calculated one from the Open Quantum Materials Database"}, "ground_state": {"method": "r²SCAN", "program": "dft", "energy_above_hull_meV_per_atom": 34, "magnetic_order": "none"}, "notes_on_the_results": {"notes": ["The mean ε₁ first rises through zero at 0.83 eV, but with an ε₂ of 28 that is too damped to count as a plasmon. The lowest zero that is sharp, or has little loss, is the plasmon at 13.01 eV.", "Up to 8 eV, the mean ε₂ of the transitions between bands has local peaks of 39 at 1.1 eV, 14 at 2.9 eV and 5.8 at 7.0 eV. It is already over 1 at 0.3 eV, the lowest energy that is looked at, so no onset is given. A clear window, in which it stays under 1 just above the plasmon, is looked for only where the plasmon lies under 5 eV.", "Between 0.5 and 5 eV, a small sphere of it in water absorbs with its most prominent peak at 2.40 eV, where its cross-section for each volume is 22 μm² per μm³ and ε is −0.05 + 11i. By 5 eV that cross-section has risen further, to 54. The sphere's plasmon needs ε₁ near −3.5 and a small ε₂."]}, "run_times": {"this_property": ["r²SCAN single point with independent-particle optics (4 atoms, 1,024 k-points, 54 bands, k·p interpolation between the k-points): 23 s on 4 vCPUs (AMD EPYC)."]}}